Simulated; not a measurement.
{"formula": "CdZnTe2", "space_group": "I-42d", "property": "point defect", "of": {"defect": "interstitial Te"}, "method": {"name": "r²SCAN+rVV10 supercell at one k-point, searched from several starting structures in PBEsol, corrected for its size, and set against HSE06's band edges", "program": "VASP 6.6.1, with our DFT code for the band edges and the permittivity, and pydefect 0.10.1 for the correction", "known_error": "This sort of defect wasn't checked systematically, but donors' levels deeper than 0.1 eV were 0.4 eV from measured ones on average, and anion vacancies' 0.6 eV; formation energies were 0.5 eV off for Schottky and Frenkel pairs, nearly all in halides, and a like calculation of neutral oxygen vacancies was 0.8 eV off."}, "notes": ["Charges from +2 to −2 were calculated, in a supercell of 48 atoms whose images lie 11.8 Å apart. There, at one mean-value k-point, away from Γ, VASP relaxed 16 defect structures with PBEsol, and then, with r²SCAN+rVV10, the best at each charge that the defect held. A relaxation stops, often at its first step in the second functional, once it is predicted to gain under 4 meV more in the first or 8 meV in the second, and that gain is counted. One that runs out of steps may have up to 50 meV left. The size correction (after Kumagai and Oba) uses a static permittivity of 10.4 to 10.6 by axis.", "Each charge's spin was chosen in PBEsol, at a k-point that splits degenerate levels, so a higher one may be the true one. Only its likeliest places were calculated, so a lower one may have been missed. Only the nearest neighbours are listed, so longer bonds may be left out.", "The remaining notes are on the crystal's structure and ground state.", "Only estimates put some other structures of this formula higher, so one may still be lower. They rest partly on a stored DFT result in VASP's r²SCAN+rVV10, shifted by a fit to the scale of our DFT code's r²SCAN+rVV10, and partly on a structure that a learned potential relaxed, and DFT didn't.", "The gap in r²SCAN+rVV10 is typically 20 to 30% too narrow, by our tests.", "With spin–orbit coupling a gap in r²SCAN+rVV10 is usually too narrow, so it needn't be nearer the real one than the gap without."], "caution": "Some of these results are doubtful; see the notes after them.", "structure": {"cell": {"a": 6.321, "c": 12.476}, "sites": [["Cd", "4a", 0, 0, 0], ["Zn", "4b", 0, 0, 0.5], ["Te", "8d", 0.2745, 0.25, 0.125]], "relaxed_in": "r²SCAN+rVV10", "starting_structure": "a calculated one from the Materials Project"}, "values": {"stable_charges": null, "transition_levels": null, "formation_energy_with_fermi_level_at_valence_band_top_eV": null, "formation_energy_with_fermi_level_in_mid_gap_eV": null}, "ground_state": {"method": "r²SCAN+rVV10", "program": "our DFT code", "energy_above_hull_meV_per_atom": 4, "magnetic_order": "none"}, "notes_on_the_results": {"notes": ["The band edges are HSE06's, by our DFT code, 1.9 eV apart. Aligned by the mean electrostatic potential, HSE06's valence-band top lies 0.24 eV below r²SCAN+rVV10's, and its conduction-band bottom 0.20 eV above r²SCAN+rVV10's, whose gap is 1.44 eV with the supercell's settings. These values leave out spin–orbit coupling, which narrows the ground state's gap by 0.26 eV. Unless it is said below, a deep level stays put while those edges move, so its depth changes by that edge's shift.", "The defect's levels aren't settled, since at a charge of −2 the whole cell rearranged. Started from the same rearrangement, the perfect supercell gains nothing that matters in PBEsol, so the rearrangement is the defect's own, and reaches too far for this cell.", "The study goes on without counting those runs of the defect, so none of the numbers below is settled. That leaves no calculated state at a charge of −2, though one there may be stable. It may lie far lower, so any formation energy below may be far too high, and any charge beyond those that were calculated is a guess. As the Fermi level rises through the gap, the defect's charge goes from +2 to +1, then 0. (+2/+1) lies 0.18 eV above the valence-band top and 1.70 eV below the conduction-band bottom. (+1/0) lies 0.32 eV above the valence-band top and 1.56 eV below the conduction-band bottom.", "At a charge of 0, it has 1 Zn at 2.54 Å, 1 Te at 2.77 Å and 2 Cd at 3.00 to 3.07 Å, and one Te atom has moved 1.5 Å away from it. At a charge of +1, with one unpaired electron and 67% of the atoms' spin on two Te, it has 1 Zn at 2.59 Å, 1 Te at 2.71 Å and 2 Cd at 3.12 Å, and one Te atom has moved 1.5 Å away from it. At a charge of +2, it has 2 Te at 2.80 Å and 1 Cd at 2.81 Å, and one Cd atom has moved 1.7 Å away from it.", "Formation energy, not settled: 2.16 eV with the Fermi level in mid-gap (1.67 eV at the valence-band top and 2.16 eV at the conduction-band bottom), under the conditions of growth that favour the defect most, with a chemical potential, counted from the element at 0 K, of 0.00 eV for Te, in equilibrium with elemental Te. Under the conditions that favour it least, it costs 1.03 eV more. These energies put the crystal 4 meV per atom above its competing phases of other formulas, which is within the functional's error, so it is taken as level with them, which narrows the chemical potentials' range or fixes them.", "At a charge of +1 the defect can capture an electron from the conduction-band bottom, which frees 1.56 eV. Its luminescence isn't settled, since its levels aren't, so these numbers are only for information. The atoms then move, by 3.4 amu^½ Å in mass-weighted distance, and give 0.16 eV to phonons, so the emission peaks at 1.40 eV. Of that relaxation, 0.06 eV is the correction for the cell's size, mostly for the ions' polarisation beyond it. The motion and its forces are only those within the cell. By the forces that set off that motion, the phonons' mean energy is 16 meV, and so the Huang–Rhys factor is 9.6. That makes the band 0.12 eV wide at half its height in the cold, and 0.22 eV at 300 K. The two states' parabolas cross 3.1 eV up, which is the classical barrier to capture without light. Any error in HSE06's gap passes into these energies.", "That near the valence-band top, and at so high a charge, (+2/+1) may not lie in the gap at all, given the error of the correction for the cell's size.", "These further numbers aren't settled. A state at a charge of −2 isn't counted, since the whole cell rearranged. If it is counted, then by r²SCAN+rVV10's own states, at +2, +1, 0, −1 and −2, the uncounted state at a charge of −2 misses being stable by 0.58 eV."]}, "run_times": {"this_property": ["Our DFT code, r²SCAN single point, 2 runs (8 atoms): 7 s (36 k-points) and 10 s (147 k-points) on 4 vCPUs (AMD EPYC).", "Our DFT code, r²SCAN single point with band energies, 3 runs (8 atoms): from 8 s (36 k-points, bands at 3 k-points) to 14 s (36 k-points, bands at 39 k-points) on 4 vCPUs, summing to 34 s.", "Our DFT code, HSE06 single point (8 atoms, 75 k-points): 38 s on 16 vCPUs (AMD EPYC).", "Our DFT code, r²SCAN DFPT Γ-point phonons, permittivity and Born charges with their ground state (8 atoms, 5×5×5 k-mesh, 7×7×7 k-mesh for the density and further k-points of its own for the field's response): 1.8 min on 16 vCPUs (AMD EPYC).", "pydefect, finite-size charge corrections, 16 runs: 2 s each on 4 vCPUs, summing to 32 s.", "Its runs, timed or not, include those on the perfect crystal, and any on an element, but not those behind its hull of competing phases."]}}